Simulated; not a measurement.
{"material": "HfRh₃ on AlGaAs₂(110)", "family": "metallic compounds on III–V and II–VI semiconductors", "design": {"semiconductor": "AlGaAs2", "face": "(110)", "contact": "HfRh3"}, "name": "HfRh₃ on AlGaAs₂(110)", "semiconductor": "AlGaAs2", "semiconductor_face": "(110)", "contact": "HfRh3", "contact_structure": "relaxed from COD 1537856", "contact_space_group": "Pm-3m", "spin": "none, so any magnetic order is left out", "terminating_element": null, "segregated_element": null, "method": "Periodic cells of alternating semiconductor and contact, each with two interfaces and its own orientation of the contact, which takes the strain. The learned potential PET-MAD chose each cell's endings and arrangement. Our DFT code then relaxed all but the semiconductor's middle in r²SCAN (PAW, 480 eV). A barrier joins r²SCAN's Fermi level to the bulk's HSE06 band edges through the electrostatic potential in that middle, with spin–orbit coupling in the valence edge. It and the interface energy are means of the cell's two interfaces. The interface energy is against the bulk semiconductor and the strained contact, whose strain energy is the learned potential's, at the chemical potentials given, which are in the middle of any range that is left free, and against the pure element for any added atoms. That with no reservoir has each cell at the potentials that favour it least, of those that the two crystals allow with the difference between the two mixed elements held as given. A relaxation has settled once its forces are under 0.12 eV/Å and the next step promises under 0.03 eV, or once they are under 0.35 eV/Å and two steps have gained under 0.03 eV.", "check_against_measurements": {"summary": "This method failed its comparison with measurements on such contacts. Against 47 published barriers of cleanly laid contacts on III–V crystals, nearly all pure metals and two on an antimony-covered face, it was 0.30 eV off (root mean square), and 0.19 eV too low on average. The difference between two contacts on one crystal was 0.22 eV off, which is worse than the 0.17 eV of predicting none, though the difference between two semiconductors under one metal did beat that. These compounds, the ordered alloys and interface energies are unchecked. So these values are this method's, and aren't known to be a real contact's.", "properties": {}}, "notes": ["arsenic's chemical potential is against its layers as r²SCAN relaxed them, which lie much further apart than in grey arsenic", "every interface is clean and at 0 K; the search lets the outer 3 to 4 Å of each crystal mix, which for a reactive metal can take up most or all of the contact, as that may be only 11 Å thick", "the search is short and can miss the lowest arrangement, and the barriers have no image lowering or band bending", "the k-mesh is shifted to leave out the zone's centre, so states at a band's very edge aren't sampled; a negative barrier means that the Fermi level lies in the band, and its size is rough", "VASP supplied the band edges' small steps from the k-mesh to the true extrema, and the spin–orbit shift", "the two mixed elements' chemical potentials differ as the energies of formation of AlAs and GaAs do, or as nearly as the contact allows", "AlGaAs₂ is an ordered crystal, which stands for the alloy with equal parts", "a parent compound's calculated gap is 0.2 to 0.4 eV too narrow, so this crystal's is probably narrower than the real alloy's"], "caution": "Some of these results are doubtful; see the notes after them.", "electron_barrier_eV": 0.83, "hole_barrier_eV": 0.91, "hse06_band_gap_eV": 1.74, "interface_energy_J_per_m2": 0.32, "interface_energy_with_no_reservoir_J_per_m2": 0.93, "values_are": "means over the cells", "cells_without_a_result": 0, "barrier_standard_error_eV": 0.19, "barrier_standard_error_is": "from these cells' scatter", "chemical_potentials_against_the_elements_eV": {"Al": -0.79, "Ga": -0.45, "As": -0.45, "Hf": -1.56, "Rh": -0.52}, "cells": [{"contact_face": "(110)", "contact_strains_percent": [2.5, 2.3], "area_angstrom2": 45.5, "formula": "Al10As26Ga12Hf12Rh32", "electron_barrier_eV": 0.64, "hole_barrier_eV": 1.1, "interface_energy_J_per_m2": 0.18, "k_mesh": [4, 4, 1], "largest_force_eV_per_angstrom": 0.029, "relaxation_settled": true, "thickest_mixed_layer_angstrom": 0.0, "contact_atoms": 44, "contact_atoms_over_3.6_angstrom_from_the_semiconductors": 28, "structure_from_the_learned_potential": {"lattice_angstrom": [[4.015, 5.667, 0.0], [-4.015, 5.667, 0.0], [-0.008, -2.839, 38.847]], "species": ["Hf", "Hf", "Rh", "Rh", "Rh", "Rh", "Rh", "Rh", "Hf", "Hf", "Rh", "Rh", "As", "As", "As", "As", "Ga", "Ga", "Al", "Al", "As", "As", "Ga", "As", "Ga", "As", "Al", "Al", "As", "As", "Ga", "As", "Ga", "As", "Al", "Al", "As", "As", "Ga", "As", "Ga", "As", "Al", "Al", "As", "As", "Ga", "As", "Ga", "As", "As", "As", "Al", "Al", "Ga", "Ga", "As", "As", "As", "As", "Rh", "Rh", "Hf", "Hf", "Rh", "Rh", "Rh", "Rh", "Rh", "Rh", "Hf", "Hf", "Rh", "Rh", "Rh", "Rh", "Hf", "Hf", "Rh", "Rh", "Rh", "Rh", "Rh", "Rh", "Hf", "Hf", "Rh", "Rh", "Rh", "Rh", "Rh", "Rh"], "cartesian_positions_angstrom": [[-2.002, 8.517, -15.337], [2.013, 8.517, -15.336], [2.014, 5.69, -15.335], [-2.0, 5.69, -15.335], [0.006, 4.349, -13.969], [0.006, 10.016, -13.969], [0.006, 7.135, -13.928], [0.006, 1.468, -13.928], [2.013, 5.776, -12.75], [-2.001, 5.775, -12.75], [2.014, 8.486, -12.354], [-2.001, 8.485, -12.354], [0.006, 9.547, -11.625], [0.006, 3.881, -11.625], [-2.003, 7.151, -10.204], [2.012, 7.151, -10.203], [0.004, 5.71, -9.926], [0.004, 11.377, -9.926], [-2.004, 8.478, -8.059], [2.011, 8.479, -8.059], [0.004, 4.224, -8.0], [0.003, 9.891, -8.0], [4.015, 5.667, -6.022], [-2.007, 7.089, -6.022], [0.0, 5.667, -6.022], [2.007, 7.089, -6.022], [2.007, 2.833, -4.015], [2.007, 8.5, -4.015], [0.0, 9.911, -4.015], [0.0, 4.245, -4.015], [4.015, 5.667, -2.007], [-2.007, 7.089, -2.007], [0.0, 5.667, -2.007], [2.007, 7.089, -2.007], [-2.007, 8.5, 0.0], [2.007, 8.5, 0.0], [0.0, 9.911, 0.0], [0.0, 4.245, 0.0], [4.015, 5.667, 2.007], [-2.007, 7.089, 2.007], [0.0, 5.667, 2.007], [2.007, 7.089, 2.007], [-2.007, 8.5, 4.015], [2.007, 8.5, 4.015], [0.0, 9.911, 4.015], [0.0, 4.245, 4.015], [4.015, 5.667, 6.022], [-2.007, 7.089, 6.022], [0.0, 5.667, 6.022], [2.007, 7.089, 6.022], [-0.002, 4.223, 7.999], [-0.002, 9.89, 7.999], [-2.009, 8.478, 8.056], [2.006, 8.478, 8.056], [-0.002, 5.706, 9.923], [-0.002, 11.373, 9.923], [-2.01, 7.147, 10.201], [2.005, 7.146, 10.201], [-0.005, 3.882, 11.625], [-0.004, 9.548, 11.625], [2.002, 8.48, 12.352], [-2.013, 8.481, 12.352], [2.008, 5.771, 12.746], [-2.007, 5.772, 12.746], [-0.003, 1.464, 13.927], [-0.003, 7.13, 13.927], [-0.001, 4.346, 13.968], [-0.001, 10.012, 13.968], [2.006, 5.686, 15.33], [-2.008, 5.686, 15.331], [-2.01, 8.514, 15.331], [2.005, 8.514, 15.332], [-0.001, 9.908, 16.704], [-0.001, 4.241, 16.704], [-0.001, 7.095, 16.677], [-0.001, 1.428, 16.677], [-2.011, 5.673, 18.071], [2.004, 5.673, 18.071], [-2.008, 8.51, 18.052], [2.007, 8.51, 18.052], [-0.001, 7.086, 19.403], [-0.001, 1.42, 19.403], [-0.0, 4.255, 19.441], [-0.0, 9.922, 19.441], [2.004, 8.506, 20.771], [-2.01, 8.506, 20.771], [-2.007, 5.675, 20.791], [2.007, 5.675, 20.791], [-0.001, 4.258, 22.166], [-0.001, 9.925, 22.166], [-0.001, 1.408, 22.14], [-0.001, 7.075, 22.14]]}, "structure_relaxed_in_r2scan": {"lattice_angstrom": [[4.015, 5.667, 0.0], [-4.015, 5.667, 0.0], [-0.01, -2.818, 38.847]], "species": ["Hf", "Hf", "Rh", "Rh", "Rh", "Rh", "Rh", "Rh", "Hf", "Hf", "Rh", "Rh", "As", "As", "As", "As", "Ga", "Ga", "Al", "Al", "As", "As", "Ga", "As", "Ga", "As", "Al", "Al", "As", "As", "Ga", "As", "Ga", "As", "Al", "Al", "As", "As", "Ga", "As", "Ga", "As", "Al", "Al", "As", "As", "Ga", "As", "Ga", "As", "As", "As", "Al", "Al", "Ga", "Ga", "As", "As", "As", "As", "Rh", "Rh", "Hf", "Hf", "Rh", "Rh", "Rh", "Rh", "Rh", "Rh", "Hf", "Hf", "Rh", "Rh", "Rh", "Rh", "Hf", "Hf", "Rh", "Rh", "Rh", "Rh", "Rh", "Rh", "Hf", "Hf", "Rh", "Rh", "Rh", "Rh", "Rh", "Rh"], "cartesian_positions_angstrom": [[-2.004, 8.484, -15.333], [2.011, 8.484, -15.333], [2.011, 5.658, -15.338], [-2.004, 5.658, -15.338], [0.004, 4.316, -13.971], [0.004, 9.983, -13.971], [0.003, 7.133, -13.913], [0.004, 1.467, -13.913], [2.011, 5.764, -12.758], [-2.004, 5.764, -12.758], [2.01, 8.482, -12.375], [-2.004, 8.482, -12.375], [0.003, 9.586, -11.626], [0.003, 3.92, -11.626], [-2.005, 7.163, -10.176], [2.01, 7.163, -10.176], [0.002, 5.73, -9.933], [0.002, 11.397, -9.933], [-2.006, 8.495, -8.065], [2.009, 8.495, -8.065], [0.001, 4.243, -7.992], [0.001, 9.91, -7.992], [4.015, 5.667, -6.022], [-2.007, 7.089, -6.022], [0.0, 5.667, -6.022], [2.007, 7.089, -6.022], [2.007, 2.833, -4.015], [2.007, 8.5, -4.015], [0.0, 9.911, -4.015], [0.0, 4.245, -4.015], [4.015, 5.667, -2.007], [-2.007, 7.089, -2.007], [0.0, 5.667, -2.007], [2.007, 7.089, -2.007], [-2.007, 8.5, 0.0], [2.007, 8.5, 0.0], [0.0, 9.911, 0.0], [0.0, 4.245, 0.0], [4.015, 5.667, 2.007], [-2.007, 7.089, 2.007], [0.0, 5.667, 2.007], [2.007, 7.089, 2.007], [-2.007, 8.5, 4.015], [2.007, 8.5, 4.015], [0.0, 9.911, 4.015], [0.0, 4.245, 4.015], [4.015, 5.667, 6.022], [-2.007, 7.089, 6.022], [0.0, 5.667, 6.022], [2.007, 7.089, 6.022], [-0.003, 4.243, 7.992], [-0.003, 9.91, 7.992], [-2.01, 8.494, 8.065], [2.004, 8.494, 8.065], [-0.006, 5.731, 9.933], [-0.006, 11.398, 9.933], [-2.013, 7.164, 10.177], [2.002, 7.164, 10.177], [-0.006, 3.921, 11.626], [-0.006, 9.588, 11.626], [2.001, 8.484, 12.375], [-2.014, 8.483, 12.375], [2.001, 5.767, 12.758], [-2.014, 5.767, 12.758], [-0.006, 1.471, 13.914], [-0.006, 7.138, 13.914], [-0.006, 4.321, 13.971], [-0.006, 9.988, 13.971], [2.001, 5.664, 15.338], [-2.013, 5.664, 15.338], [-2.014, 8.49, 15.333], [2.001, 8.49, 15.333], [-0.006, 9.895, 16.722], [-0.006, 4.228, 16.722], [-0.006, 7.067, 16.69], [-0.006, 1.4, 16.69], [-2.014, 5.658, 18.076], [2.001, 5.658, 18.076], [-2.013, 8.497, 18.034], [2.001, 8.497, 18.034], [-0.006, 7.091, 19.394], [-0.006, 1.424, 19.394], [-0.006, 4.258, 19.454], [-0.006, 9.924, 19.454], [2.001, 8.494, 20.772], [-2.014, 8.494, 20.772], [-2.013, 5.666, 20.814], [2.002, 5.666, 20.814], [-0.006, 4.239, 22.157], [-0.006, 9.906, 22.157], [-0.006, 1.4, 22.125], [-0.006, 7.066, 22.125]]}}, {"contact_face": "(100)", "contact_strains_percent": [2.5, -3.5], "area_angstrom2": 91.0, "formula": "Al29As52Ga25Hf18Rh64", "electron_barrier_eV": 1.02, "hole_barrier_eV": 0.72, "interface_energy_J_per_m2": 0.45, "rough_electron_barriers_at_the_semiconductors_upper_and_lower_faces_from_the_field_in_its_middle_eV": [1.07, 0.97], "k_mesh": [4, 2, 1], "largest_force_eV_per_angstrom": 0.059, "relaxation_settled": true, "thickest_mixed_layer_angstrom": 0.0, "contact_atoms": 82, "contact_atoms_over_3.6_angstrom_from_the_semiconductors": 40, "structure_from_the_learned_potential": {"lattice_angstrom": [[8.029, 0.0, 0.0], [0.0, 11.333, 0.0], [-0.008, 3.039, 39.576]], "species": ["Hf", "Hf", "Rh", "Rh", "Rh", "Rh", "Hf", "Hf", "Rh", "Rh", "Hf", "Hf", "Rh", "Rh", "Rh", "Rh", "Rh", "Rh", "Rh", "Rh", "Rh", "Rh", "Rh", "Rh", "As", "As", "Al", "Al", "Al", "Ga", "Al", "Al", "As", "As", "As", "As", "As", "As", "Ga", "Ga", "Ga", "Ga", "Al", "Al", "As", "Al", "As", "Al", "As", "As", "Ga", "As", "Ga", "As", "Ga", "As", "Ga", "As", "Al", "Al", "Al", "Al", "As", "As", "As", "As", "Ga", "As", "Ga", "As", "Ga", "As", "Ga", "As", "Al", "Al", "Al", "Al", "As", "As", "As", "As", "Ga", "As", "Ga", "As", "Ga", "As", "Ga", "As", "Al", "Al", "Al", "Al", "As", "As", "As", "As", "Ga", "As", "Ga", "As", "Ga", "As", "Ga", "As", "As", "As", "As", "As", "Al", "Al", "Al", "Al", "Ga", "Ga", "As", "As", "Ga", "Ga", "As", "As", "Al", "Al", "As", "As", "As", "As", "Al", "Al", "Rh", "Rh", "Rh", "Rh", "Rh", "Rh", "Rh", "Rh", "Rh", "Rh", "Hf", "Hf", "Rh", "Rh", "Rh", "Rh", "Hf", "Hf", "Hf", "Hf", "Rh", "Rh", "Rh", "Rh", "Rh", "Rh", "Rh", "Rh", "Rh", "Rh", "Rh", "Rh", "Rh", "Rh", "Hf", "Hf", "Hf", "Hf", "Hf", "Hf", "Rh", "Rh", "Rh", "Rh", "Rh", "Rh", "Rh", "Rh", "Rh", "Rh", "Rh", "Rh", "Rh", "Rh", "Rh", "Rh", "Rh", "Rh"], "cartesian_positions_angstrom": [[2.011, 10.257, -16.223], [6.019, 10.257, -16.223], [0.002, 8.283, -16.12], [4.017, 8.291, -16.113], [4.015, 0.902, -16.093], [0.0, 0.901, -16.083], [2.008, 6.432, -15.995], [6.021, 6.432, -15.995], [4.016, 4.556, -15.941], [0.001, 4.558, -15.941], [2.006, 2.718, -15.96], [6.023, 2.718, -15.96], [0.003, 10.245, -14.38], [4.017, 10.258, -14.368], [6.024, 8.468, -14.129], [2.01, 8.467, -14.129], [6.019, 0.696, -14.122], [2.016, 0.696, -14.122], [4.016, 6.518, -13.901], [0.001, 6.525, -13.9], [4.016, 2.612, -13.797], [0.001, 2.62, -13.785], [2.009, 4.587, -13.745], [6.024, 4.587, -13.745], [4.016, 8.664, -12.603], [0.001, 8.685, -12.591], [-0.002, 0.419, -12.559], [2.007, 6.766, -12.445], [6.024, 6.766, -12.445], [4.013, 0.405, -12.481], [2.011, 2.422, -12.359], [6.02, 2.422, -12.359], [4.016, 4.586, -12.341], [0.002, 4.596, -12.339], [6.025, 6.9, -10.02], [2.012, 6.9, -10.02], [6.047, 1.617, -9.992], [1.991, 1.617, -9.993], [0.004, 11.438, -10.086], [4.019, 11.538, -10.028], [4.017, 5.504, -9.918], [0.003, 5.507, -9.916], [6.022, 8.506, -8.085], [2.009, 8.506, -8.085], [4.016, 9.944, -8.134], [6.025, 2.851, -7.957], [0.001, 9.937, -8.124], [2.005, 2.85, -7.957], [4.015, 4.178, -7.923], [8.03, 4.183, -7.92], [8.029, 0.0, -6.022], [6.022, 7.089, -6.022], [8.029, 5.667, -6.022], [6.022, 1.422, -6.022], [4.015, 0.0, -6.022], [2.007, 7.089, -6.022], [4.015, 5.667, -6.022], [2.007, 1.422, -6.022], [6.022, 8.5, -4.015], [6.022, 2.833, -4.015], [2.007, 8.5, -4.015], [2.007, 2.833, -4.015], [8.029, 9.911, -4.015], [8.029, 4.245, -4.015], [4.015, 9.911, -4.015], [4.015, 4.245, -4.015], [8.029, 0.0, -2.007], [6.022, 7.089, -2.007], [8.029, 5.667, -2.007], [6.022, 1.422, -2.007], [4.015, 0.0, -2.007], [2.007, 7.089, -2.007], [4.015, 5.667, -2.007], [2.007, 1.422, -2.007], [6.022, 8.5, 0.0], [6.022, 2.833, 0.0], [2.007, 8.5, 0.0], [2.007, 2.833, 0.0], [8.029, 9.911, 0.0], [8.029, 4.245, 0.0], [4.015, 9.911, 0.0], [4.015, 4.245, 0.0], [8.029, 0.0, 2.007], [6.022, 7.089, 2.007], [8.029, 5.667, 2.007], [6.022, 1.422, 2.007], [4.015, 0.0, 2.007], [2.007, 7.089, 2.007], [4.015, 5.667, 2.007], [2.007, 1.422, 2.007], [6.022, 8.5, 4.015], [6.022, 2.833, 4.015], [2.007, 8.5, 4.015], [2.007, 2.833, 4.015], [8.029, 9.911, 4.015], [8.029, 4.245, 4.015], [4.015, 9.911, 4.015], [4.015, 4.245, 4.015], [8.029, 0.0, 6.022], [6.022, 7.089, 6.022], [8.029, 5.667, 6.022], [6.022, 1.422, 6.022], [4.015, 0.0, 6.022], [2.007, 7.089, 6.022], [4.015, 5.667, 6.022], [2.007, 1.422, 6.022], [4.012, 9.786, 7.996], [-0.002, 9.786, 7.996], [8.024, 4.325, 8.048], [4.01, 4.325, 8.048], [2.002, 2.966, 7.912], [6.016, 2.966, 7.912], [6.02, 8.374, 8.156], [2.005, 8.374, 8.156], [4.015, 11.395, 9.787], [0.0, 11.395, 9.787], [2.009, 1.45, 9.76], [6.023, 1.449, 9.76], [4.015, 5.701, 10.116], [0.003, 5.701, 10.116], [2.009, 7.117, 10.361], [6.024, 7.114, 10.36], [2.002, 1.966, 12.088], [6.017, 1.966, 12.088], [4.009, 4.196, 12.212], [8.024, 4.196, 12.212], [8.023, 10.98, 12.253], [4.008, 10.98, 12.253], [2.004, 7.62, 12.995], [6.019, 7.62, 12.995], [8.023, 1.938, 13.476], [4.008, 1.938, 13.476], [6.016, 3.972, 13.547], [2.002, 3.972, 13.547], [2.0, 11.252, 13.558], [6.015, 11.252, 13.558], [4.01, 9.054, 13.664], [8.024, 9.054, 13.664], [-0.003, 6.144, 13.668], [4.012, 6.144, 13.668], [6.015, 1.954, 15.549], [2.0, 1.954, 15.55], [8.024, 3.879, 15.566], [4.009, 3.879, 15.566], [8.023, 11.36, 15.571], [4.008, 11.36, 15.571], [2.001, 5.761, 15.636], [6.015, 5.761, 15.637], [6.015, 9.476, 15.647], [1.999, 9.476, 15.647], [8.021, 7.617, 15.85], [4.007, 7.617, 15.85], [6.015, 7.616, 17.651], [6.016, 3.836, 17.561], [6.016, 11.399, 17.566], [2.0, 7.616, 17.651], [2.002, 3.836, 17.561], [2.001, 11.399, 17.566], [8.023, 5.682, 17.618], [8.023, 1.951, 17.522], [8.023, 9.549, 17.621], [4.008, 5.682, 17.618], [4.008, 1.95, 17.522], [4.008, 9.55, 17.621], [6.013, 5.724, 19.579], [6.014, 1.953, 19.545], [6.013, 9.512, 19.586], [1.998, 5.724, 19.579], [1.998, 1.953, 19.545], [1.999, 9.512, 19.586], [8.022, 7.616, 19.583], [8.022, 3.829, 19.564], [8.022, 11.406, 19.568], [4.008, 7.617, 19.582], [4.008, 3.829, 19.563], [4.008, 11.406, 19.567], [6.016, 7.607, 21.577], [6.017, 3.892, 21.526], [6.016, 11.354, 21.523], [2.002, 7.607, 21.577], [2.001, 3.892, 21.526], [2.003, 11.354, 21.523], [8.023, 5.76, 21.547], [8.023, 1.956, 21.512], [8.024, 9.468, 21.56], [4.009, 5.76, 21.544], [4.008, 1.956, 21.509], [4.009, 9.469, 21.564]]}, "structure_relaxed_in_r2scan": {"lattice_angstrom": [[8.029, 0.0, 0.0], [0.0, 11.333, 0.0], [-0.005, 3.05, 39.554]], "species": ["Hf", "Hf", "Rh", "Rh", "Rh", "Rh", "Hf", "Hf", "Rh", "Rh", "Hf", "Hf", "Rh", "Rh", "Rh", "Rh", "Rh", "Rh", "Rh", "Rh", "Rh", "Rh", "Rh", "Rh", "As", "As", "Al", "Al", "Al", "Ga", "Al", "Al", "As", "As", "As", "As", "As", "As", "Ga", "Ga", "Ga", "Ga", "Al", "Al", "As", "Al", "As", "Al", "As", "As", "Ga", "As", "Ga", "As", "Ga", "As", "Ga", "As", "Al", "Al", "Al", "Al", "As", "As", "As", "As", "Ga", "As", "Ga", "As", "Ga", "As", "Ga", "As", "Al", "Al", "Al", "Al", "As", "As", "As", "As", "Ga", "As", "Ga", "As", "Ga", "As", "Ga", "As", "Al", "Al", "Al", "Al", "As", "As", "As", "As", "Ga", "As", "Ga", "As", "Ga", "As", "Ga", "As", "As", "As", "As", "As", "Al", "Al", "Al", "Al", "Ga", "Ga", "As", "As", "Ga", "Ga", "As", "As", "Al", "Al", "As", "As", "As", "As", "Al", "Al", "Rh", "Rh", "Rh", "Rh", "Rh", "Rh", "Rh", "Rh", "Rh", "Rh", "Hf", "Hf", "Rh", "Rh", "Rh", "Rh", "Hf", "Hf", "Hf", "Hf", "Rh", "Rh", "Rh", "Rh", "Rh", "Rh", "Rh", "Rh", "Rh", "Rh", "Rh", "Rh", "Rh", "Rh", "Hf", "Hf", "Hf", "Hf", "Hf", "Hf", "Rh", "Rh", "Rh", "Rh", "Rh", "Rh", "Rh", "Rh", "Rh", "Rh", "Rh", "Rh", "Rh", "Rh", "Rh", "Rh", "Rh", "Rh"], "cartesian_positions_angstrom": [[2.013, 10.239, -16.195], [6.019, 10.239, -16.195], [0.002, 8.26, -16.096], [4.016, 8.267, -16.092], [4.016, 0.891, -16.069], [0.002, 0.893, -16.054], [2.01, 6.417, -16.005], [6.021, 6.417, -16.005], [4.016, 4.555, -15.922], [0.001, 4.558, -15.923], [2.007, 2.712, -15.968], [6.024, 2.712, -15.968], [0.001, 10.226, -14.398], [4.016, 10.231, -14.388], [6.024, 8.436, -14.149], [2.009, 8.436, -14.149], [6.02, 0.704, -14.118], [2.012, 0.704, -14.118], [4.016, 6.498, -13.918], [0.002, 6.502, -13.918], [4.016, 2.64, -13.819], [0.002, 2.639, -13.806], [2.008, 4.584, -13.775], [6.024, 4.584, -13.775], [4.016, 8.671, -12.599], [0.002, 8.69, -12.594], [0.002, 0.402, -12.585], [2.007, 6.771, -12.444], [6.026, 6.771, -12.444], [4.016, 0.394, -12.519], [2.013, 2.428, -12.369], [6.019, 2.428, -12.369], [4.016, 4.587, -12.325], [0.001, 4.593, -12.325], [6.023, 6.894, -10.006], [2.009, 6.894, -10.006], [6.041, 1.643, -10.003], [1.992, 1.643, -10.003], [0.002, 11.451, -10.1], [4.016, 11.534, -10.066], [4.016, 5.496, -9.908], [0.001, 5.498, -9.908], [6.021, 8.508, -8.092], [2.009, 8.508, -8.092], [4.015, 9.952, -8.138], [6.024, 2.851, -7.958], [0.0, 9.945, -8.124], [2.006, 2.851, -7.958], [4.015, 4.178, -7.911], [8.03, 4.181, -7.91], [8.029, 0.0, -6.022], [6.022, 7.089, -6.022], [8.029, 5.667, -6.022], [6.022, 1.422, -6.022], [4.015, 0.0, -6.022], [2.007, 7.089, -6.022], [4.015, 5.667, -6.022], [2.007, 1.422, -6.022], [6.022, 8.5, -4.015], [6.022, 2.833, -4.015], [2.007, 8.5, -4.015], [2.007, 2.833, -4.015], [8.029, 9.911, -4.015], [8.029, 4.245, -4.015], [4.015, 9.911, -4.015], [4.015, 4.245, -4.015], [8.029, 0.0, -2.007], [6.022, 7.089, -2.007], [8.029, 5.667, -2.007], [6.022, 1.422, -2.007], [4.015, 0.0, -2.007], [2.007, 7.089, -2.007], [4.015, 5.667, -2.007], [2.007, 1.422, -2.007], [6.022, 8.5, 0.0], [6.022, 2.833, 0.0], [2.007, 8.5, 0.0], [2.007, 2.833, 0.0], [8.029, 9.911, 0.0], [8.029, 4.245, 0.0], [4.015, 9.911, 0.0], [4.015, 4.245, 0.0], [8.029, 0.0, 2.007], [6.022, 7.089, 2.007], [8.029, 5.667, 2.007], [6.022, 1.422, 2.007], [4.015, 0.0, 2.007], [2.007, 7.089, 2.007], [4.015, 5.667, 2.007], [2.007, 1.422, 2.007], [6.022, 8.5, 4.015], [6.022, 2.833, 4.015], [2.007, 8.5, 4.015], [2.007, 2.833, 4.015], [8.029, 9.911, 4.015], [8.029, 4.245, 4.015], [4.015, 9.911, 4.015], [4.015, 4.245, 4.015], [8.029, 0.0, 6.022], [6.022, 7.089, 6.022], [8.029, 5.667, 6.022], [6.022, 1.422, 6.022], [4.015, 0.0, 6.022], [2.007, 7.089, 6.022], [4.015, 5.667, 6.022], [2.007, 1.422, 6.022], [4.014, 9.792, 7.997], [-0.001, 9.792, 7.998], [8.028, 4.324, 8.043], [4.013, 4.324, 8.043], [2.006, 2.96, 7.919], [6.02, 2.96, 7.92], [6.021, 8.372, 8.164], [2.007, 8.373, 8.164], [4.013, 11.382, 9.801], [-0.001, 11.382, 9.801], [2.006, 1.442, 9.764], [6.021, 1.442, 9.764], [4.013, 5.7, 10.104], [-0.001, 5.7, 10.104], [2.006, 7.113, 10.345], [6.02, 7.112, 10.345], [2.005, 1.991, 12.09], [6.02, 1.991, 12.09], [4.013, 4.209, 12.197], [8.027, 4.21, 12.197], [8.027, 10.995, 12.256], [4.012, 10.995, 12.256], [2.006, 7.612, 13.049], [6.021, 7.612, 13.049], [8.027, 1.947, 13.482], [4.013, 1.947, 13.482], [6.02, 3.966, 13.566], [2.005, 3.965, 13.566], [2.005, 11.284, 13.588], [6.02, 11.284, 13.588], [4.013, 9.08, 13.669], [8.028, 9.081, 13.669], [-0.001, 6.125, 13.664], [4.014, 6.124, 13.664], [6.019, 1.953, 15.553], [2.005, 1.953, 15.553], [8.027, 3.889, 15.537], [4.012, 3.89, 15.537], [8.027, 11.348, 15.542], [4.012, 11.348, 15.542], [2.004, 5.753, 15.642], [6.02, 5.753, 15.642], [6.019, 9.486, 15.649], [2.004, 9.486, 15.649], [8.026, 7.619, 15.83], [4.011, 7.619, 15.83], [6.019, 7.617, 17.652], [6.019, 3.826, 17.564], [6.019, 11.414, 17.566], [2.004, 7.617, 17.652], [2.005, 3.826, 17.563], [2.004, 11.414, 17.566], [8.026, 5.688, 17.61], [8.027, 1.955, 17.525], [8.026, 9.542, 17.612], [4.012, 5.688, 17.61], [4.012, 1.954, 17.526], [4.012, 9.542, 17.611], [6.019, 5.719, 19.578], [6.02, 1.952, 19.557], [6.019, 9.517, 19.579], [2.004, 5.719, 19.578], [2.003, 1.952, 19.557], [2.004, 9.517, 19.579], [8.026, 7.615, 19.583], [8.026, 3.834, 19.549], [8.026, 11.406, 19.55], [4.012, 7.616, 19.583], [4.012, 3.833, 19.548], [4.012, 11.406, 19.549], [6.018, 7.608, 21.558], [6.02, 3.888, 21.526], [6.019, 11.357, 21.511], [2.005, 7.608, 21.558], [2.003, 3.888, 21.526], [2.005, 11.357, 21.511], [8.026, 5.759, 21.537], [8.026, 1.957, 21.512], [8.026, 9.474, 21.542], [4.012, 5.761, 21.535], [4.012, 1.957, 21.508], [4.012, 9.475, 21.543]]}}], "notes_on_the_results": {"notes": ["in cell 1 the two interfaces together are rich in the semiconductor's anions, as the search could choose among a face's endings and add atoms; a real contact with fewer to draw on could have another barrier", "the search could add or remove atoms at the chemical potentials given, as if from a reservoir, and the interface energy includes what that gained; had the two crystals been their only source, with pure elements left over or the alloy's proportions shifted, the same cells would give 0.93 J/m², or less if those elements reacted in turn"]}, "run_times": ["structure search with the learned potential PET-MAD, 4 runs (92 to 210 atoms): 332 to 1,226 s each on 16 vCPUs (AMD EPYC, Intel Xeon).", "r²SCAN relaxation in our DFT code, 2 runs (92 to 188 atoms): 67 to 363 s each on 16 vCPUs (AMD EPYC, Intel Xeon).", "r²SCAN single point in our DFT code (92 atoms): 695 s on 16 vCPUs (AMD EPYC).", "r²SCAN single point in our DFT code (188 atoms): 145 s on 60 vCPUs (AMD EPYC)."]}